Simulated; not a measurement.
{"material": "TiTe on 6H-SiC(0001)", "family": "contacts to silicon carbide", "design": {"semiconductor": "6H-SiC", "face": "(0001)", "contact": "TiTe"}, "name": "TiTe on 6H-SiC(0001)", "semiconductor": "6H-SiC", "semiconductor_face": "(0001)", "contact": "TiTe", "contact_structure": "relaxed from COD 1539681", "contact_space_group": "P6_3/mmc", "spin": "none, so any magnetic order is left out", "terminating_element": null, "segregated_element": null, "method": "Periodic cells of alternating semiconductor and contact, each with two interfaces and its own orientation of the contact, which takes the strain. The learned potential PET-MAD chose each cell's endings and arrangement. Our DFT code then relaxed all but the semiconductor's middle in r²SCAN (PAW, 480 eV). A barrier joins r²SCAN's Fermi level to the bulk's HSE06 band edges through the electrostatic potential in that middle, with spin–orbit coupling in the valence edge. It is the named face's, and the interface energy is the mean of that face's and the opposite one's. The interface energy is against the bulk semiconductor and the strained contact, whose strain energy is the learned potential's, at the chemical potentials given, which are in the middle of any range that is left free, and against the pure element for any added atoms. That with no reservoir has each cell at the potentials that favour it least, of those that the two crystals allow. A relaxation has settled once its forces are under 0.12 eV/Å and the next step promises under 0.03 eV, or once they are under 0.35 eV/Å and two steps have gained under 0.03 eV.", "check_against_measurements": {"summary": "This method failed its comparison with measurements on such contacts. Against 8 published barriers of cleanly laid or reacted contacts on bare 6H-SiC, it was 0.39 eV off (root mean square), and 0.18 eV too high on average. Seven more, on oxygen-covered 3C-SiC, were 0.71 eV too low. Over all 15, the difference between two contacts was 0.51 eV off, which is worse than the 0.41 eV of predicting none, and had the right sign in only 12 of 23 pairs that differ by 0.2 eV or more. Most compounds, and interface energies, are unchecked. The calculated gaps are 0.11 to 0.14 eV under the measured ones in Hara's thesis (Kyoto University). So these values are this method's, and aren't known to be a real contact's.", "properties": {}}, "notes": ["with one cell, the barrier is that of the arrangement found, and another search could give a different one", "on this polar face the barrier is rough, as the potential's slope in the semiconductor's middle is followed in a straight line to the face", "every interface is clean and at 0 K; the search lets the outer 3 to 4 Å of each crystal mix, which for a reactive metal can take up most or all of the contact, as that may be only 11 Å thick", "the search is short and can miss the lowest arrangement, and the barriers have no image lowering or band bending", "the k-mesh is shifted to leave out the zone's centre, so states at a band's very edge aren't sampled; a negative barrier means that the Fermi level lies in the band, and its size is rough", "VASP supplied the band edges' small steps from the k-mesh to the true extrema, and the spin–orbit shift", "the search could add or remove outer atoms, so the element that meets the contact needn't be the one that usually ends this face"], "electron_barrier_eV": 0.42, "hole_barrier_eV": 2.49, "hse06_band_gap_eV": 2.91, "interface_energy_J_per_m2": 1.52, "interface_energy_with_no_reservoir_J_per_m2": 2.03, "values_are": "means over the cells", "cells_without_a_result": 0, "barrier_standard_error_eV": 0.27, "barrier_standard_error_is": "from the 0.27 eV by which such a contact's cells usually scatter", "chemical_potentials_against_the_elements_eV": {"Si": -0.36, "C": -0.36, "Ti": -0.69, "Te": -0.69}, "cells": [{"contact_face": "(0001)", "contact_strains_percent": [-4.1, -4.1], "area_angstrom2": 32.8, "formula": "C36Si36Te12Ti15", "electron_barrier_eV": 0.42, "hole_barrier_eV": 2.49, "interface_energy_J_per_m2": 1.52, "rough_electron_barrier_at_the_opposite_face_eV": 0.98, "k_mesh": [6, 6, 1], "largest_force_eV_per_angstrom": 0.082, "relaxation_settled": true, "thickest_mixed_layer_angstrom": 0.0, "contact_atoms": 27, "contact_atoms_over_3.6_angstrom_from_the_semiconductors": 20, "structure_from_the_learned_potential": {"lattice_angstrom": [[6.153, 0.0, 0.0], [-3.077, 5.329, 0.0], [-1.148, 1.427, 39.582]], "species": ["Te", "Te", "Te", "Ti", "Ti", "C", "C", "C", "C", "Si", "Si", "Si", "Si", "C", "C", "C", "C", "Si", "Si", "Si", "Si", "C", "C", "C", "C", "Si", "Si", "Si", "Si", "C", "C", "C", "C", "Si", "Si", "Si", "Si", "C", "C", "C", "C", "Si", "Si", "Si", "Si", "C", "C", "C", "C", "Si", "Si", "Si", "Si", "C", "C", "C", "C", "Si", "Si", "Si", "Si", "C", "C", "C", "C", "Si", "Si", "Si", "Si", "C", "C", "C", "C", "Si", "Si", "Si", "Si", "Ti", "Ti", "Ti", "Ti", "Te", "Te", "Te", "Ti", "Ti", "Ti", "Te", "Te", "Te", "Ti", "Ti", "Ti", "Te", "Te", "Te", "Ti", "Ti", "Ti"], "cartesian_positions_angstrom": [[0.636, 1.242, -14.01], [3.722, 3.015, -13.768], [0.651, 4.811, -13.69], [1.459, 2.831, -11.869], [5.951, 0.047, -11.714], [1.5, 0.905, -10.456], [3.036, 3.579, -10.406], [0.06, 3.518, -10.384], [4.662, 0.865, -10.358], [-1.479, 4.414, -9.852], [3.102, 1.751, -9.846], [-0.001, 1.797, -9.683], [1.509, 4.439, -9.655], [-1.541, 4.442, -7.921], [3.069, 1.777, -7.916], [0.0, 1.773, -7.825], [1.536, 4.441, -7.806], [4.602, 2.67, -7.25], [3.061, 0.007, -7.241], [-3.066, 5.323, -7.223], [1.545, 2.656, -7.219], [0.004, -0.003, -5.341], [4.608, 2.667, -5.355], [3.069, 0.004, -5.351], [1.541, 2.661, -5.339], [1.537, 4.441, -4.721], [3.076, 1.776, -4.714], [-1.539, 4.44, -4.715], [-0.002, 1.776, -4.72], [1.538, 4.441, -2.831], [3.077, 1.776, -2.831], [-1.538, 4.441, -2.831], [0.0, 1.776, -2.831], [0.0, 3.553, -2.204], [1.538, 0.888, -2.204], [3.077, 3.553, -2.204], [4.615, 0.888, -2.204], [0.0, 3.553, -0.317], [1.538, 0.888, -0.317], [3.077, 3.553, -0.317], [4.615, 0.888, -0.317], [0.0, 0.0, 0.314], [4.615, 2.664, 0.314], [3.077, 0.0, 0.314], [1.538, 2.664, 0.314], [0.0, 0.0, 2.206], [4.615, 2.664, 2.206], [3.077, 0.0, 2.206], [1.538, 2.664, 2.206], [0.0, 3.553, 2.831], [1.538, 0.888, 2.831], [3.077, 3.553, 2.831], [4.615, 0.888, 2.831], [0.001, 3.553, 4.727], [1.538, 0.888, 4.727], [3.077, 3.552, 4.727], [4.616, 0.888, 4.728], [1.539, 4.441, 5.344], [3.077, 1.776, 5.343], [-1.538, 4.441, 5.342], [0.0, 1.777, 5.344], [1.54, 4.443, 7.247], [-1.538, 4.443, 7.245], [3.076, 1.777, 7.246], [-0.001, 1.779, 7.247], [-1.54, 2.667, 7.859], [3.078, 5.332, 7.86], [0.0, 5.329, 7.86], [1.538, 2.666, 7.863], [4.606, 2.668, 9.774], [-0.003, 5.324, 9.774], [-3.075, 5.332, 9.774], [1.535, 2.666, 9.772], [3.074, 1.769, 10.36], [1.542, 4.446, 10.361], [-0.01, 1.779, 10.36], [-1.541, 4.441, 10.367], [1.538, 2.665, 12.243], [4.585, 2.659, 12.324], [0.027, 5.307, 12.326], [0.014, 0.036, 12.327], [-1.534, 4.444, 14.547], [4.618, 0.892, 14.576], [1.543, 2.67, 14.9], [3.697, 2.68, 16.53], [0.452, 4.529, 16.531], [0.471, 0.803, 16.53], [2.557, 0.918, 18.378], [-0.486, 2.666, 18.385], [2.554, 4.427, 18.378], [3.594, 2.67, 20.231], [0.512, 4.464, 20.224], [0.519, 0.876, 20.23], [1.52, 2.68, 22.065], [-1.524, 4.428, 22.075], [4.635, 0.908, 22.072], [3.493, 2.647, 23.93], [0.552, 4.558, 23.96], [0.589, 0.822, 23.944]]}, "structure_relaxed_in_r2scan": {"lattice_angstrom": [[6.153, 0.0, 0.0], [-3.077, 5.329, 0.0], [-1.087, 1.375, 39.58]], "species": ["Te", "Te", "Te", "Ti", "Ti", "C", "C", "C", "C", "Si", "Si", "Si", "Si", "C", "C", "C", "C", "Si", "Si", "Si", "Si", "C", "C", "C", "C", "Si", "Si", "Si", "Si", "C", "C", "C", "C", "Si", "Si", "Si", "Si", "C", "C", "C", "C", "Si", "Si", "Si", "Si", "C", "C", "C", "C", "Si", "Si", "Si", "Si", "C", "C", "C", "C", "Si", "Si", "Si", "Si", "C", "C", "C", "C", "Si", "Si", "Si", "Si", "C", "C", "C", "C", "Si", "Si", "Si", "Si", "Ti", "Ti", "Ti", "Ti", "Te", "Te", "Te", "Ti", "Ti", "Ti", "Te", "Te", "Te", "Ti", "Ti", "Ti", "Te", "Te", "Te", "Ti", "Ti", "Ti"], "cartesian_positions_angstrom": [[0.555, 1.3, -13.984], [3.651, 3.073, -13.775], [0.596, 4.838, -13.734], [1.46, 2.88, -11.807], [5.964, -0.008, -11.685], [1.506, 0.904, -10.463], [3.044, 3.572, -10.391], [0.044, 3.529, -10.378], [4.655, 0.867, -10.37], [-1.498, 4.43, -9.846], [3.091, 1.755, -9.849], [-0.008, 1.796, -9.704], [1.497, 4.453, -9.661], [-1.534, 4.442, -7.915], [3.077, 1.771, -7.914], [0.01, 1.77, -7.836], [1.543, 4.439, -7.811], [4.608, 2.667, -7.26], [3.066, 0.006, -7.244], [-3.058, 5.322, -7.231], [1.554, 2.652, -7.23], [0.006, -0.004, -5.34], [4.613, 2.665, -5.356], [3.073, 0.002, -5.347], [1.544, 2.661, -5.339], [1.539, 4.44, -4.723], [3.079, 1.776, -4.718], [-1.537, 4.438, -4.718], [0.0, 1.776, -4.724], [1.538, 4.441, -2.831], [3.077, 1.776, -2.831], [-1.538, 4.441, -2.831], [0.0, 1.776, -2.831], [0.0, 3.553, -2.204], [1.538, 0.888, -2.204], [3.077, 3.553, -2.204], [4.615, 0.888, -2.204], [0.0, 3.553, -0.317], [1.538, 0.888, -0.317], [3.077, 3.553, -0.317], [4.615, 0.888, -0.317], [0.0, 0.0, 0.314], [4.615, 2.664, 0.314], [3.077, 0.0, 0.314], [1.538, 2.664, 0.314], [0.0, 0.0, 2.206], [4.615, 2.664, 2.206], [3.077, 0.0, 2.206], [1.538, 2.664, 2.206], [0.0, 3.553, 2.831], [1.538, 0.888, 2.831], [3.077, 3.553, 2.831], [4.615, 0.888, 2.831], [-0.0, 3.554, 4.723], [1.538, 0.889, 4.723], [3.077, 3.554, 4.723], [4.615, 0.89, 4.724], [1.539, 4.442, 5.346], [3.076, 1.777, 5.346], [-1.539, 4.442, 5.346], [-0.0, 1.778, 5.346], [1.54, 4.442, 7.242], [-1.538, 4.443, 7.242], [3.075, 1.777, 7.242], [-0.0, 1.78, 7.242], [-1.541, 2.667, 7.868], [3.078, 5.334, 7.868], [0.001, 5.329, 7.868], [1.539, 2.667, 7.876], [4.608, 2.67, 9.762], [0.002, 5.326, 9.762], [-3.072, 5.338, 9.761], [1.539, 2.668, 9.77], [3.083, 1.766, 10.386], [1.547, 4.456, 10.387], [-0.014, 1.782, 10.384], [-1.539, 4.444, 10.39], [1.538, 2.667, 12.197], [4.573, 2.662, 12.288], [0.022, 5.295, 12.285], [0.022, 0.049, 12.29], [-1.539, 4.441, 14.495], [4.612, 0.886, 14.503], [1.539, 2.66, 14.882], [3.691, 2.672, 16.51], [0.467, 4.521, 16.512], [0.46, 0.801, 16.511], [2.553, 0.91, 18.364], [-0.491, 2.665, 18.372], [2.552, 4.421, 18.366], [3.594, 2.665, 20.219], [0.506, 4.46, 20.217], [0.514, 0.874, 20.216], [1.522, 2.668, 22.051], [-1.533, 4.432, 22.061], [4.628, 0.903, 22.065], [3.498, 2.655, 23.926], [0.551, 4.514, 23.936], [0.567, 0.834, 23.946]]}}], "notes_on_the_results": {"notes": ["the search could add or remove atoms at the chemical potentials given, as if from a reservoir, and the interface energy includes what that gained; had the two crystals been their only source, with pure elements left over, the same cells would give 2.03 J/m², or less if those elements reacted in turn"]}, "run_times": ["structure search with the learned potential PET-MAD (99 atoms): 503 s on 16 vCPUs (AMD EPYC).", "r²SCAN relaxation in our DFT code (99 atoms): 276 s on 16 vCPUs (Intel Xeon).", "r²SCAN single point in our DFT code (99 atoms): 432 s on 16 vCPUs (Intel Xeon)."]}